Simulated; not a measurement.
{"formula": "SrCaMnTe3", "space_group": "Cmcm", "property": "electronic permittivity and Born charges", "method": {"name": "HSE06 perturbation theory, with the ions held, on the structure from r²SCAN+rVV10, in its magnetic order and averaged over that order's domains", "program": "dft", "known_error": "In our tests of HSE06 on 15 magnetic insulators, beside four in which it gave no value or didn't finish, the electronic permittivity was typically 6% from the measured one, and no crystal's mean error was much over 10%, except in two compounds of Eu, whose values were 20 and 51% too high."}, "notes": ["The indices and the reflectance, at normal incidence, hold well below the gap and above the vibrations, and the polarisability is by Clausius and Mossotti's relation. A single permittivity is a mean over directions, and the single index and the reflectance follow from the mean electronic permittivity. The principal indices are listed lowest first, and the birefringence is their spread.", "Tensors have x along a and y in the plane of a and b, and a Born tensor is that of the atom at its site's listed position, with a row for each direction of the field. An element's sites are numbered in the structure's order.", "The structure's stability wasn't tested in HSE06.", "The values leave out spin–orbit coupling.", "The remaining notes are on the crystal's structure and ground state.", "Without a U, the gap in r²SCAN+rVV10 of a compound with moments on an open d shell can be several times too narrow.", "With spin–orbit coupling a gap in r²SCAN+rVV10 is usually too narrow, so it needn't be nearer the real one than the gap without.", "r²SCAN+rVV10 can choose the wrong magnetic order, or give one to a crystal that really has none."], "caution": "Some of these results are doubtful; see the notes after them.", "values": {"electronic_permittivity": 6.21, "refractive_index": 2.49, "principal_refractive_indices": [2.457, 2.507, 2.513], "birefringence": 0.055, "reflectance_below_the_gap": 0.183, "electronic_polarisability_Å3_per_formula_unit": 28.9, "electronic_permittivity_tensor": [[6.31, 0, 0], [0, 6.04, 0], [0, 0, 6.28]], "born_charges_e": [{"site": "Sr", "mean": 2.74, "tensor": [[2.79, 0, 0], [0, 3.0, 0], [0, 0, 2.44]]}, {"site": "Ca", "mean": 2.13, "tensor": [[2.34, 0, 0], [0, 1.68, 0.36], [0, 0.47, 2.37]]}, {"site": "Mn", "mean": 1.57, "tensor": [[1.74, 0, 0], [0, 1.34, 0], [0, 0, 1.64]]}, {"site": "Te1", "mean": -2.2, "tensor": [[-2.69, 0, 0], [0, -2.12, 0], [0, 0, -1.79]]}, {"site": "Te2", "mean": -2.12, "tensor": [[-2.09, 0, 0], [0, -1.95, 0.11], [0, 0.1, -2.33]]}]}, "structure": {"cell": {"a": 4.447, "b": 14.626, "c": 11.74}, "sites": [["Sr", "4c", 0, 0.2426, 0.25], ["Ca", "4a", 0, 0, 0], ["Mn", "4c", 0, 0.528, 0.25], ["Te", "4c", 0, 0.9175, 0.25], ["Te", "8f", 0, 0.3572, 0.5706]], "relaxed_in": "r²SCAN+rVV10", "starting_structure": "a calculated one from the Open Quantum Materials Database"}, "ground_state": {"method": "r²SCAN+rVV10", "program": "dft", "energy_above_hull_meV_per_atom": 44, "magnetic_order": "antiferromagnetic"}, "notes_on_the_results": {"notes": ["Those differ slightly, which adds to the error of any difference between the runs, and can by itself fail a check.", "The field's first k-mesh was too coarse, so HSE06's response is from a finer one.", "The remaining notes are on the crystal's structure and ground state.", "The ground state's band edges weren't searched for again with spin–orbit coupling, so its gap with that may be too wide."]}, "run_times": {"this_property": ["HSE06 single point (24 atoms, 6 k-points, spin-polarised): 71 s on 16 vCPUs (AMD EPYC).", "HSE06 DFPT permittivity and Born charges with their ground state (24 atoms, 6 k-points, spin-polarised): 50 min on 32 vCPUs (Intel Xeon).", "PBEsol+U single point (24 atoms, 12 k-points, spin-polarised): 34 s on 4 vCPUs (AMD EPYC).", "PBEsol+U single point (24 atoms, 60 k-points, spin-polarised): 19 s on 16 vCPUs (AMD EPYC).", "PBEsol+U single point with band energies, 3 runs (24 atoms, 60 k-points, spin-polarised): from 90 s to 1.9 min (both of those: bands at 20 k-points) on 16 vCPUs, summing to 4.9 min.", "PBEsol+U DFPT permittivity and Born charges with their ground state (24 atoms, 6 k-points, spin-polarised): 6.0 min on 16 vCPUs (Intel Xeon).", "PBEsol+U DFPT permittivity and Born charges with their ground state (24 atoms, 20 k-points, further k-points of its own for the field's response, spin-polarised): 5.8 min on 16 vCPUs (AMD EPYC).", "HSE06 DFPT permittivity and Born charges with their ground state (24 atoms, 24 k-points, further k-points of its own for the field's response, spin-polarised): 35 min on 32 vCPUs (Intel Xeon).", "Together these used 51 vCPU-hours."]}}